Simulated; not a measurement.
{"defect": "a dangling bond on N, backed by two Si", "passivant": "O in place of the N", "place": "1.8 Å into the amorphous Si₃N₄ from interface 2, the N face, (000-1), of Al₀.₂₅Ga₀.₇₅N under Si₃N₄", "stack": "Si₃N₄ on the polar faces of Al₀.₂₅Ga₀.₇₅N", "series": ["one dangling bond's passivants (at H184, a dangling bond on N, backed by two Si) in a stack of Si₃N₄ on the polar faces of Al₀.₂₅Ga₀.₇₅N, by the passivant", "O in place of the N on the dangling bonds in a stack of Si₃N₄ on the polar faces of Al₀.₂₅Ga₀.₇₅N"], "model": "The clean cell has 292 atoms and is 11.5 × 11.5 Å in the plane. It repeats 12 Å of Al₀.₂₅Ga₀.₇₅N and 11 Å of amorphous Si₃N₄, with no vacuum. In the plane the Al₀.₂₅Ga₀.₇₅N has r²SCAN's lattice constant of GaN (a = 3.184 Å). About a quarter of each plane's cations are Al, at random, but its band edges are an ordered alloy's. The film is one small network of about 3.0 g/cm³, which stands in for the glass. 10% of its atoms are H, which its band edges and permittivity leave out. Interface 1 has ten Ga–N and three Al–N bonds to the film. Interface 2 has seven N–Si bonds to the film, with three threefold N atoms left unbonded to it. Both faces' bonding was chosen by counting electrons, to fill every bond and to offset the crystal's polarisation. In r²SCAN the highest filled level, which lies mostly on N in the film, is 0.5 eV over the channel's valence edge. The cell has one twofold N atom, five fourfold N atoms and one fivefold Si atom. The cell has the bonds of a model of Si₃N₄ on the polar faces of GaN. That is one of 48 networks that were annealed by switching bonds under a model of springs, with 21 H atoms on chosen sorts of site. The learned potential PET-MAD relaxed the lowest, and r²SCAN chose among eight for a low energy, a clean gap, a small field in the channel and a usual density. The cell was aged until 47 anneals and pushes with PET-MAD proposed nothing that r²SCAN put 0.01 eV lower. r²SCAN then relaxed its atoms and its period. A real interface has many local structures, and this is only one.", "method": "Plane-wave PAW DFT in our DFT code, with waves that fade out about a cutoff of 510 eV and end at 561, the one k-point (¼, ¼, ¼) and 0.01 eV of Gaussian smearing. The meta-GGA r²SCAN and the screened hybrid HSE06 each relaxed all the atoms, at a fixed lattice. The learned potential PET-MAD, which knows no charge, relaxed 11 starts of the bare defect and 15 with the passivant, and proposed their forms. Rough neutral single points, and then the relaxed states' orbitals, suggested which charges could be stable with the Fermi level between about 0.0 and 5.0 eV on HSE06's scale below. No charge past ±4 was tried, nor past ±2 in a cell that differs from the clean one only by an O atom or an added H. r²SCAN relaxed the likeliest forms, and any that were built by rule, with the charge +3, +2, +1, 0 or −1 when bare and +2, +1, 0, −1 or −2 with the passivant. HSE06 relaxed the lowest of them, and further starts. Each charge's lowest state was then solved again with a free spin and a search for lower electronic states. A charge counts only if it stays at the defect, and its periodic images are removed by this study's own solution of Komsa and Pasquarello's model for layered dielectrics. The single points are only of the charges that HSE06 holds. So small a cell can't show a shallow level. A layer's band edges are calculated apart, in the same functional on a k-mesh, and lined up by the potential at its inner atoms. They are the bulk material's, and lack a thin layer's confinement, though a monolayer's are those of the lone sheet. A crystal's have r²SCAN's shift from spin–orbit coupling, which nothing else has, and a glass's lie in the tails of its bands. No energy has vibrations or temperature.", "known_errors": "Against 10 measured activation energies of H₂'s reaction with dangling bonds and of the H's loss, with zero-point terms, HSE06 was 0.35 eV off on average (16% of their size). That missed our marks, but beat predicting no change between like cases. The others' mean misses were: HISS 0.36 eV (17%), r²SCAN 0.39 eV (18%). At the Si and Ge of a channel, its barriers counted from H₂ in the gas were on average 0.33 eV too low (21%), and its energies to free an H atom 0.48 eV too high (18%). Some of the measured barriers count from H₂ dissolved in the oxide, which could move that first error by 0.1 eV (6%) either way. Those are all in Si, SiGe, SiC or SiO₂, and no other material's, passivant's or step's energy was checked. r²SCAN's anharmonic X–H stretches were on average 2.6% from 12 measured ones, some of them on free surfaces. That failed our check, as it did no better between like cases than predicting no change. Against 10 measured levels of dangling bonds at Si and SiC under SiO₂, HSE06 was 0.58 eV off on average (28% of the gap). That failed our check, as it did no better between like cases than predicting no change. On Si its +1/0 levels were on average 0.31 eV too low (28%), and its 0/−1 levels 0.13 eV too high (12%). On SiC those of a C adatom over a second-layer C, which may not be the measured centre, were 2.01 eV too high (62%). On the hollow site, which was tried afterwards, its +1/0 level was 0.43 eV too low (13%), and its 0/−1 level 0.92 eV too high (28%). Against 46 measured levels of main-group defects in bulk crystals, placed in the middle of such stacks' channels, HSE06 gave a value for 43, and was 0.13 eV off on average (7% of the gap). That missed our marks, but beat predicting no change between like cases. Against 24 measured levels of transition metals placed likewise, HSE06 was 0.18 eV off on average (13% of the gap). That passed our check. Against 9 measured levels in insulators, which are less surely assigned, HSE06 gave a value for 7, and was 0.54 eV off on average (8% of the insulator's calculated gap), mostly too low. That missed our marks, but beat predicting no change between like cases. Against 36 measured valence offsets at insulators, HSE06 was 0.73 eV off on average (36% of their size), mostly too low. That missed our marks, but beat predicting no change between like cases. HSE06's isotropic hyperfine couplings were a median of 22% from 9 measured ones. That missed our marks, but beat predicting no change between like cases. This stack's HSE06 barrier for holes from Al₀.₂₅Ga₀.₇₅N into amorphous Si₃N₄, at its (0001) face, is 0.83 eV (19% of the latter layer's calculated gap) under one laboratory's measurement. This stack's HSE06 barrier for electrons from Al₀.₂₅Ga₀.₇₅N into amorphous Si₃N₄, at its (0001) face, is 0.70 eV (94%) over one laboratory's measurement. At the nitride's K centre (a dangling bond on Si with three N behind it), HSE06 had the neutral's spin on that Si, as measured, at 6 of 6 sites, and the measured negative U at 2 of 6 sites (with no value at 1). The mean of its two levels was 1.22 eV too low (27% of the gap). This is no independent check. A 4×4 k-mesh moved r²SCAN's formation energies of seven defects by up to 0.03 eV (about 1%) in a stack on Si that is 12 Å wide, and a Si vacancy's by 0.18 eV (about 5%) in one of 11 Å. The search for forms had one round unless the method says two, and it can miss a lower one, above all in a glass. After one round, a harder search put some charge over 0.1 eV lower in r²SCAN in 18 of 70 random defects, by 0.55 eV on average (19% of those formation energies) and up to 1.3. After two, a third round did so in 8 of 50 others, by 0.47 eV on average (23% of those formation energies) and up to 1.0. A state with fewer than two unpaired electrons had our DFT code's light search for lower electronic states, and its standard one lowered none of 180 such states. In 139 defects, VASP's r²SCAN levels on the same structures differed by 0.02 eV on average (0.8% of the first layer's HSE06 gap). In 73 cases drawn at random, a wider search from another seed found a passivated form over 0.1 eV lower in r²SCAN for 21, by up to 3.44 eV (74% of its binding energy). In 69 cases, VASP's r²SCAN binding energy on the same structures differed by 0.03 eV on average (0.5%).", "notes": ["In HSE06 the valence band of amorphous Si₃N₄ reaches into the gap of Al₀.₂₅Ga₀.₇₅N, to 0.57 eV, so a level or a Fermi level under that lies in that band.", "Bare: A level within about 1 eV of an edge of amorphous Si₃N₄ may be that of a carrier which the glass traps by itself, beside the defect.", "With the passivant: In r²SCAN charge −1 lies 0.90 eV lower, by its relaxation alone, once the defect has moved to a site nearby, which isn't counted here.", "With the passivant: In HSE06's charge −2 one of the stack's own H atoms has left its bond (N14–H161), which makes another defect. Its energy and levels include that reaction.", "With the passivant: At a level outside the gap of Al₀.₂₅Ga₀.₇₅N, one of the two charges would in time give its carrier to those bands. It stays at the defect here, since this thin cell's gap is wider or its own atoms hold it."], "conventions": "Edges, levels and orbitals count from each functional's own valence edge of Al₀.₂₅Ga₀.₇₅N, where that layer comes nearest to the bare defect. A built-in field makes that edge vary with depth, which moves any energy that changes the charge. A binding energy is what it takes to remove the passivant, and a reaction energy is negative where passivation gives energy off. An energy at an edge or at mid-gap has the Fermi level there in Al₀.₂₅Ga₀.₇₅N, and each defect in its lowest held charge. Atoms keep their numbers in the clean stack, added ones follow those, and z runs across the layers. Each near atom is at its periodic image nearest the defect, so a bond may cross the cell's edge. An IAO charge is an atom's charge in our DFT code's intrinsic atomic orbitals.", "band_edges_eV": {"HSE06": {"Al₀.₂₅Ga₀.₇₅N": {"valence": 0.0, "conduction": 3.72}, "amorphous Si₃N₄": {"valence": 0.57, "conduction": 5.01}}, "HISS": {"Al₀.₂₅Ga₀.₇₅N": {"valence": 0.0, "conduction": 4.6}, "amorphous Si₃N₄": {"valence": 0.52, "conduction": 5.79}}, "TASK": {"Al₀.₂₅Ga₀.₇₅N": {"valence": 0.0, "conduction": 3.68}, "amorphous Si₃N₄": {"valence": 0.65, "conduction": 5.16}}, "r²SCAN": {"Al₀.₂₅Ga₀.₇₅N": {"valence": 0.0, "conduction": 2.9}, "amorphous Si₃N₄": {"valence": 0.64, "conduction": 4.19}}, "G₀W₀ from HSE06, in the bulk crystal, on HSE06's scale, with no like correction to the defect's levels": {"known_error": "G₀W₀'s edges aren't shown to be better than the hybrids'. It has no vertex terms or vibrations, its gap of Si is 1.41 eV, or 26% over the 1.12 measured at room temperature, and a start from r²SCAN made seven crystals' gaps 6 to 15% narrower.", "Al₀.₂₅Ga₀.₇₅N": {"valence": -0.83, "conduction": 3.66}}}, "reaction_energy_at_mid-gap_eV": {"exchanging atoms with O₂ molecules and N₂ molecules": {"HSE06": -4.34, "HISS": -4.45, "r²SCAN": -4.15}}, "effect on the gap of Al₀.₂₅Ga₀.₇₅N": {"bare, it has a deep level in the gap; with the passivant, it has a deep level in the gap": ["HSE06", "HISS", "TASK"], "bare, it has a deep level in the gap; with the passivant, it is neutral across the gap": ["r²SCAN"]}, "lowest_held_charges_as_the_Fermi_level_rises_through_that_gap": {"bare": {"HSE06": ["0", "−1"], "HISS": ["0", "−1"], "TASK": ["0", "−1"], "r²SCAN": ["0", "−1"]}, "passivated": {"HSE06": ["0", "−2"], "HISS": ["0", "−2"], "TASK": ["0", "−2"], "r²SCAN": ["0"]}}, "charge_transition_levels_eV": {"bare": {"0/−1": {"HSE06": 1.63, "HISS": 2.09, "TASK": 1.2, "r²SCAN": 1.14}}, "passivated": {"0/−1, which are never the lowest together in HSE06": {"HSE06": 5.08, "HISS": 5.59, "TASK": 5.03, "r²SCAN": 4.43}, "0/−2": {"HSE06": 3.71, "HISS": 4.21, "TASK": 3.38, "r²SCAN": 3.08}, "−1/−2, which are never the lowest together in HSE06": {"HSE06": 2.35, "HISS": 2.83, "TASK": 1.72, "r²SCAN": 1.74}}}, "agreement_of_the_functionals": {"all_give_the_reaction_with_the_elements_one_sign": true}, "bare_at_mid-gap_in_HSE06": [{"charge": "−1", "net_spin_moment_mu_B": 0, "atoms": [{"atom": "N183", "bonds_angstrom": {"Si221": 1.646, "Si204": 1.68}, "bond_angles_degrees": [164.8], "iao_charge": -1.13, "iao_charge_in_the_clean_stack": -1.0}], "largest_move_of_a_host_atom_angstrom": {"within 5 Å": 0.34, "beyond": 0.06}, "localised_orbitals": [{"eV": 1.02, "spin": "both", "filling": 1.0, "share_on_the_near_atoms": 0.71, "largest_shares": {"N183": 0.37, "N173": 0.11}}, {"eV": 1.19, "spin": "both", "filling": 1.0, "share_on_the_near_atoms": 0.74, "largest_shares": {"N183": 0.37, "N173": 0.18, "N263": 0.07, "N7": 0.07}}], "included_correction_for_periodic_images_eV": 0.12}], "passivated_in_HSE06": [{"charge": "0", "net_spin_moment_mu_B": 0, "atoms": [{"atom": "O293", "bonds_angstrom": {"Si221": 1.681, "Si204": 1.719}, "bond_angles_degrees": [161.3], "iao_charge": -0.87}], "new_bonds_angstrom": {"Si204–O293": 1.72, "Si221–O293": 1.68}, "largest_move_of_a_host_atom_angstrom": {"within 5 Å": 0.09, "beyond": 0.03}, "included_correction_for_periodic_images_eV": 0.0, "near_atoms_angstrom": {"O293": [0.0, 0.0, 0.0], "Si221": [1.22, 1.1, 0.36], "Si204": [-0.84, -1.48, -0.23], "H161": [-1.24, -1.46, 1.78], "N9": [1.29, 0.87, 2.22], "N251": [2.41, 0.84, -1.04], "N173": [0.05, -2.86, 0.18], "N263": [-2.57, -1.38, 0.24], "N282": [0.85, -0.89, -2.68], "N237": [-1.47, -1.79, -1.84], "N14": [-0.99, -1.36, 2.76], "H172": [2.96, -0.87, -1.07], "N244": [1.5, 2.9, 0.36], "Al30": [0.79, -0.83, 3.08], "Si226": [1.79, 0.59, -2.76], "H162": [2.06, -2.13, 1.57], "Si228": [-0.76, -1.2, -3.3]}}, {"charge": "−1", "net_spin_moment_mu_B": 1, "atoms": [{"atom": "O293", "bonds_angstrom": {"Si221": 1.542}, "iao_charge": -0.96}, {"atom": "Si204", "bonds_angstrom": {"N173": 1.686, "N237": 1.763, "N263": 1.767}, "bond_angles_degrees": [87.0, 106.4, 121.5], "iao_charge": 1.09, "iao_charge_in_the_clean_stack": 1.42}], "new_bonds_angstrom": {"Si221–O293": 1.54}, "largest_move_of_a_host_atom_angstrom": {"within 5 Å": 0.66, "beyond": 0.22}, "hirshfeld_spins": {"Si204": 0.46, "N173": 0.1, "O293": 0.08, "N14": 0.07}, "hyperfine_couplings_MHz": [{"atom": "Si204", "isotope": "Si-29", "isotropic": -986.0, "principal_values": [-1096.8, -932.6, -928.6]}, {"atom": "O293", "isotope": "O-17", "isotropic": -82.2, "principal_values": [-103.3, -71.9, -71.5]}, {"atom": "N173", "isotope": "N-14", "isotropic": 46.7, "principal_values": [41.9, 42.7, 55.4]}, {"atom": "H161", "isotope": "H-1", "isotropic": -21.9, "principal_values": [-49.2, -48.7, 32.2]}], "localised_orbitals": [{"eV": 0.37, "spin": "up", "filling": 1.0, "share_on_the_near_atoms": 0.45, "largest_shares": {"O293": 0.23, "N173": 0.11, "N282": 0.06, "N251": 0.04}}, {"eV": 2.96, "spin": "up", "filling": 1.0, "share_on_the_near_atoms": 0.7, "largest_shares": {"Si204": 0.32, "H161": 0.13, "N173": 0.11, "O293": 0.11}}], "included_correction_for_periodic_images_eV": 0.12}, {"charge": "−2", "net_spin_moment_mu_B": 0, "atoms": [{"atom": "O293", "bonds_angstrom": {"Si221": 1.535}, "iao_charge": -1.0}, {"atom": "N14", "bonds_angstrom": {"Al30": 1.903, "Ga27": 1.926, "Si204": 1.946, "Ga19": 1.968}, "bond_angles_degrees": [104.1, 107.3, 108.0, 111.1, 113.2, 113.2], "iao_charge": -0.94, "iao_charge_in_the_clean_stack": -0.86}, {"atom": "H161", "bonds_angstrom": {"Si204": 1.457}, "iao_charge": -0.15, "iao_charge_in_the_clean_stack": 0.28}, {"atom": "Si204", "bonds_angstrom": {"H161": 1.457, "N173": 1.699, "N263": 1.757, "N14": 1.946}, "bond_angles_degrees": [95.5, 96.4, 102.4, 112.3, 119.5, 122.3], "iao_charge": 1.23, "iao_charge_in_the_clean_stack": 1.42}, {"atom": "N237", "bonds_angstrom": {"Si228": 1.703, "Si212": 1.706, "Si222": 1.821}, "bond_angles_degrees": [91.8, 94.2, 125.8], "iao_charge": -1.13, "iao_charge_in_the_clean_stack": -1.1}], "new_bonds_angstrom": {"N14–Si204": 1.95, "H161–Si204": 1.46, "Si221–O293": 1.54}, "broken_bonds_angstrom": {"N14–H161": 2.54, "Si204–N237": 2.3}, "largest_move_of_a_host_atom_angstrom": {"within 5 Å": 2.06, "beyond": 0.17}, "localised_orbitals": [{"eV": 0.8, "spin": "both", "filling": 1.0, "share_on_the_near_atoms": 0.53, "largest_shares": {"O293": 0.31, "N251": 0.07}}, {"eV": 1.55, "spin": "both", "filling": 1.0, "share_on_the_near_atoms": 0.64, "largest_shares": {"O293": 0.36, "H161": 0.14, "N173": 0.13}}], "included_correction_for_periodic_images_eV": 0.48}], "charges_tried_and_not_held_with_the_passivant": {"HSE06": {"+1": "the charge or a change of bonds went elsewhere in the stack"}, "r²SCAN": {"+2": "a hole lay in the stack's own filled states, wholly or in part", "+1": "a hole lay in the stack's own filled states, wholly or in part"}}, "run_times": ["r²SCAN relaxation in our DFT code, 18 runs (291 to 292 atoms): 58 to 1,133 s each on 16 vCPUs (AMD EPYC, AMD EPYC 9755, Intel Xeon, Intel Xeon 6975P-C).", "search of the defect's forms with the learned potential PET-MAD, 2 runs (291 atoms): 231 to 303 s each on 16 vCPUs (AMD EPYC).", "r²SCAN single point with a search for lower states in our DFT code, 6 runs (291 to 292 atoms): 137 to 439 s each on 16 vCPUs (AMD EPYC, AMD EPYC 9755, Intel Xeon).", "r²SCAN rough single points on the proposed forms in our DFT code, 2 runs (291 atoms): 120 to 137 s each on 16 vCPUs (AMD EPYC 9755, Intel Xeon).", "HSE06 relaxation in our DFT code, 5 runs (291 to 292 atoms): 342 to 1,708 s each on 16 vCPUs (AMD EPYC, Intel Xeon, Intel Xeon 6975P-C).", "HSE06 single point with a search for lower states in our DFT code (292 atoms): 37 s on one H200.", "HSE06 relaxation in our DFT code, 3 runs (291 atoms): 544 to 1,600 s each on 32 vCPUs (AMD EPYC, Intel Xeon).", "HSE06 single point with a search for lower states in our DFT code, 6 runs (291 atoms): 728 to 8,861 s each on 32 vCPUs (AMD EPYC, AMD EPYC 9755, Intel Xeon).", "HISS single point with a search for lower states in our DFT code, 5 runs (291 atoms): 697 to 2,569 s each on 32 vCPUs (AMD EPYC, Intel Xeon).", "HISS single point with a search for lower states in our DFT code (292 atoms): 59 s on one H200.", "TASK single point with a search for lower states in our DFT code, 6 runs (291 to 292 atoms): 134 to 391 s each on 16 vCPUs (AMD EPYC, AMD EPYC 9755)."]}